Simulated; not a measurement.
{"formula": "BiB3O6", "space_group": "P2_1/c", "property": "orbital make-up of the electronic states", "method": {"name": "r²SCAN, with Löwdin's projections of the states", "program": "our DFT code", "known_error": "In our tests on 61 crystals, our DFT code and VASP agreed within 0.05 eV on a centre and 1 point on a share nine times in ten, but another choice of orbitals often changes a share by 10 to 60% of itself, and typically moves a centre by 0.1 eV, or by 0.3 for an early metal's d and 0.7 for a metal's p."}, "notes": ["Our DFT code projects the states on free atoms' orbitals, made orthogonal by Löwdin's method, and our own script averages over energy, so counts and shares are approximate.", "A shell's centre is the mean energy of the middle 80% of its filled states, over all its element's atoms, and its marks are the means around their 10% and 90% points. Its count includes its share of the bonds, so a formally empty shell has one too.", "What a shell has below the lowest energy that is counted, as in the 2s bands of N, O and F, is left out, so its count can be short.", "Energies are from the valence-band top, and states are counted down to −12 eV, or −17 for Bi 6s. A shell may have gaps between its marks, so its centre is a mean and needn't be a level. Weight in a distant band can pull a mark far out, and the centre too.", "The shares of the highest filled and the lowest empty state are means over any states that are degenerate with them. Those within 0.3 eV can differ, since a flatter band nearby can outweigh that state.", "The rest of the states lies in shells that aren't named, such as most elements' outer s, or in no orbital, as between the atoms.", "These states are calculated without spin–orbit coupling, which would split Bi 6p.", "The remaining notes are on the crystal's structure and ground state.", "With spin–orbit coupling a gap in r²SCAN is usually too narrow, so it needn't be nearer the real one than the gap without."], "values": {"filled_shells": {"Bi 6s": {"electrons_per_atom": 1.9, "centre_eV": -8.1, "lower_mark_eV": -10.0, "upper_mark_eV": -1.2}, "Bi 6p": {"electrons_per_atom": 1.2, "centre_eV": -3.53, "lower_mark_eV": -6.0, "upper_mark_eV": -1.4}, "B 2p": {"electrons_per_atom": 1.1, "centre_eV": -5.55, "lower_mark_eV": -7.9, "upper_mark_eV": -2.4}, "O 2p": {"electrons_per_atom": 4.9, "centre_eV": -3.31, "lower_mark_eV": -7.6, "upper_mark_eV": -0.7}}, "shares_within_0.3_eV_of_the_valence_band_top_percent": {"O 2p": 85, "Bi 6s": 9, "Bi 6p": 4, "B 2p": 1, "the rest": 2}, "shares_within_0.3_eV_of_the_conduction_band_bottom_percent": {"Bi 6p": 71, "O 2p": 12, "B 2p": 4, "Bi 6s": 1, "the rest": 12}, "shares_of_the_highest_filled_state_percent": {"O 2p": 84, "Bi 6s": 10, "Bi 6p": 4, "the rest": 2}, "shares_of_the_lowest_empty_state_percent": {"Bi 6p": 71, "O 2p": 11, "B 2p": 3, "Bi 6s": 1, "the rest": 14}}, "structure": {"cell": {"a": 4.425, "b": 6.735, "c": 14.001, "beta": 95.59}, "sites": [["Bi", "4e", 0.2206, 0.2017, 0.069], ["B", "4e", 0.1216, 0.081, 0.3599], ["B", "4e", 0.1726, 0.6899, 0.7476], ["B", "4e", 0.3436, 0.7409, 0.088], ["O", "4e", 0.0635, 0.1816, 0.2672], ["O", "4e", 0.158, 0.5632, 0.0936], ["O", "4e", 0.233, 0.6187, 0.8406], ["O", "4e", 0.2338, 0.6306, 0.506], ["O", "4e", 0.3413, 0.1891, 0.4273], ["O", "4e", 0.346, 0.6393, 0.6763]], "relaxed_in": "r²SCAN", "starting_structure": "a calculated one from the Materials Project"}, "ground_state": {"method": "r²SCAN", "program": "our DFT code", "energy_above_hull_meV_per_atom": 6, "magnetic_order": "none"}, "notes_on_the_results": {"notes": ["The remaining notes are on the crystal's structure and ground state.", "The crystal lies 6 meV per atom above another structure of this formula, one from the Materials Project in space group Pca2_1.", "Without spin–orbit coupling, a wide gap in r²SCAN of an oxide of Bi is typically within about 10% of the measured edge of absorption."]}, "run_times": {"this_property": ["Our DFT code, r²SCAN single point with density of states (40 atoms, 72 k-points, 468-point k-mesh for the density of states): 60 s on 16 vCPUs (AMD EPYC)."]}}